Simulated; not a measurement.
{"compound": "W(iPr-amd)(C5Me5)(C3H9NSi)", "formula": "C21H41N3SiW", "g_per_mol": 547.5, "ligands_with_charges_guessed_from_their_bond_lengths": {"iPr-amd": "CC(C)N=C(C)[N-]C(C)C, bound by 2 N", "C5Me5": "Cc1c(C)c(C)[c-](C)c1C, bound by 5 C", "C3H9NSi": "C[Si](C)(C)[N-2], bound by 1 N"}, "crystal": "The start is a measured structure (at 150 K, Yonke et al., 2014, doi:10.1021/om500532s; COD 4083751). As it's used here, it's in P2_1/c and is made of molecules, with 8 C21H41N3SiW in a primitive cell.", "method": "Plane-wave PAW DFT in VASP 6.6.1, at 520 eV, without spin–orbit coupling. rev-vdW-DF2 relaxed the crystal, with its cell and in its starting symmetry unless a mode at Γ proved clearly unstable, and the free molecule. r²SCAN-D4, r²SCAN+rVV10 and, in all but the dearest crystals, PBE0-D4 are single points on those structures. The compound is taken to stay this crystal and to evaporate whole: melting, other crystal forms, the loss of a ligand and decomposition weren't calculated, so a value doesn't show that it can be sublimed. Each molecule is in a cube that keeps it over 9 Å from its images, with a dipole correction. The crystal's k-mesh is 1×1×1 for its energies, in a primitive cell of 17.1×17.3×17.8 Å, and repeats over at least 10.5 Å for its relaxation. PBE0's exact exchange is cut off at 7 Å in both phases. No larger or smaller molecule was tried in the vapour. Its vibrations weren't calculated, so it has no vapour pressure, and the crystal's stability is untested.", "known_errors": ["In a check against measurements, rev-vdW-DF2 met our marks for enthalpies and temperatures, but missed our mark for changes between like compounds. They're mostly halides, carbonyls, cyclopentadienyls and β-diketonates, with no amide or alkoxide. Some vibrations, single points and gases' shapes were redone after its first scores.", "On 69 measured crystals the enthalpy's mean error was 13% in rev-vdW-DF2, 13% in r²SCAN-D4, 19% in r²SCAN+rVV10 and 11% in PBE0-D4, with biases of +8%, +3%, +17% and +3%. Part of that is the measurements', as two of one compound differ by 13% on average, in the 39 that have several. In rev-vdW-DF2 the change between 92 like pairs was off by 14 kJ/mol (81% of its mean size), with the right sign in 40 of the 53 changes of 10 kJ/mol or more.", "On 29, the kelvins at which a measured pressure is reached were off by 8%, 12%, 8% and 12%, in that order of methods, and the pressures by a mean 1.0, 1.6, 1.0 and 1.7 powers of ten. For the 16 metal-organics, hypothetical packings included, log10 of the calculated pressure over the measured one averaged +1.2, +1.9, +0.1 and +2.4, and 9 M(acac)3's entropies of sublimation were 12 to 20% too high, which r²SCAN+rVV10's high enthalpies offset.", "Hypothetical packings were off by 24% in 25 enthalpies and 15% in 6 temperatures, in rev-vdW-DF2. The worst temperature, ZrBr4's, was off by -44%.", "A second DFT program, our DFT code, repeated 44 early crystals' static energies on the same structures. It differed by a mean 1.5% in r²SCAN+rVV10, but was always lower in rev-vdW-DF2: by 4 to 7% for compounds with carbon, and by up to 18% for halides.", "In small crystals, 680 eV (six tested) or finer grids (five) moved the static energies by 0.6% at most. Another 3 Å on the least vacuum and the mesh's least repeat (eleven) moved them by up to 0.3%, or 2% in SbI3. A larger cell for the vibrations moved six crystals' entropies by up to 1.6%, and their lowest optical modes by up to 7%, but in 39 whose first cell had forces of over 0.04 eV/Å it moved the entropy by up to 6%, and in 17 of those a low mode by 10 to 58%. ", "For a random 30 early molecules of over 35 atoms, a longer search of the gas's shapes, from another seed, gained at most 0.6 kJ/mol (0.3% of the static energy). "], "spin": {"net_unpaired_electrons": "0", "about": "The lowest that was found in r²SCAN, for the molecule in its starting shape. It's held in both phases, with the crystal's molecules parallel.", "others_in_kJ_per_mol_above_it": {"2": 185}}, "sublimation": [{"change": "W(iPr-amd)(C5Me5)(C3H9NSi), crystal → W(iPr-amd)(C5Me5)(C3H9NSi), gas", "static_energy_kJ_per_mol": {"rev-vdW-DF2": 139.7, "r²SCAN-D4": 123.5, "r²SCAN+rVV10": 143.6, "PBE0-D4": 116.8, "range": "26.8 kJ/mol, 20% of their mean size"}, "enthalpy_at_298_K_kJ_per_mol_guessed_as_2RT_less": {"rev-vdW-DF2": 134.8, "r²SCAN-D4": 118.5, "r²SCAN+rVV10": 138.7, "PBE0-D4": 111.9, "range": "26.8 kJ/mol, 21% of their mean size"}}], "parts_of_the_first_static_energy_kJ_per_mol": {"parting_the_rigid_molecules_in_rev-vdW-DF2": 143.5, "their_relaxing_in_the_gas_in_rev-vdW-DF2": -3.8, "the_D4_term_of_r²SCAN-D4": 85.5, "the_D4_term_of_PBE0-D4": 134.0}, "in_rev-vdW-DF2": {"mean_bonds_Å": {"measured": {"W–N": 2.014, "W–C": 2.351}, "relaxed_crystal": {"W–N": 2.023, "W–C": 2.36}, "gas": {"W–N": 2.025, "W–C": 2.357}}, "crystal": {"density_g_per_cm3": 1.528, "short_contacts_between_molecules_Å": {"H···H": 2.04, "C···C": 3.29, "C···H": 2.75}, "space_group": "P2_1/c", "hall_symbol": "-P 2ybc", "cell_Å_and_degrees": [17.303, 17.109, 17.821, 90.0, 115.55, 90.0], "fractional_sites": "W 0.0506 0.1763 0.8040; W 0.4416 0.5333 0.1966; Si 0.2138 0.0857 0.9757; Si 0.2716 0.6264 0.0330; N 0.1321 0.1261 0.8888; N 0.0113 0.0984 0.6999; N 0.9358 0.1097 0.7717; N 0.3571 0.5839 0.1151; N 0.4762 0.6044 0.3057; N 0.5522 0.6072 0.2337; C 0.0949 0.1111 0.6192; C 0.1274 0.0033 0.7248; C 0.8615 0.1484 0.8565; C 0.9434 0.0230 0.8859; C 0.9177 0.9834 0.6928; C 0.1744 0.3106 0.9171; C 0.1684 0.2972 0.7365; C 0.9824 0.3212 0.8966; C 0.9698 0.2835 0.6051; C 0.8572 0.2940 0.7018; C 0.0573 0.0548 0.6608; C 0.8889 0.0807 0.8178; C 0.2015 0.9762 0.9714; C 0.2083 0.1264 0.0714; C 0.3217 0.1110 0.9800; C 0.9536 0.0634 0.7205; C 0.0960 0.2934 0.8388; C 0.0936 0.2839 0.7562; C 0.0079 0.2943 0.8304; C 0.0041 0.2875 0.6979; C 0.9532 0.2933 0.7416; C 0.3870 0.5748 0.3786; C 0.3650 0.6997 0.2982; C 0.6373 0.5850 0.1551; C 0.5371 0.6997 0.1211; C 0.5658 0.7254 0.3226; C 0.3390 0.3929 0.2625; C 0.5379 0.4191 0.3888; C 0.3252 0.3978 0.0781; C 0.6437 0.4235 0.2856; C 0.5137 0.4033 0.0911; C 0.4309 0.6385 0.3511; C 0.5974 0.6456 0.1905; C 0.2744 0.7351 0.0507; C 0.1684 0.5835 0.0260; C 0.2782 0.6068 0.9319; C 0.5324 0.6460 0.2886; C 0.4094 0.4176 0.2400; C 0.4999 0.4180 0.2956; C 0.4040 0.4155 0.1557; C 0.5479 0.4205 0.2488; C 0.4905 0.4221 0.1609; H 0.0446 0.1479 0.5734; H 0.1265 0.0785 0.5869; H 0.1424 0.1493 0.6663; H 0.1723 0.0403 0.7754; H 0.1633 0.9719 0.6958; H 0.1003 0.9597 0.7522; H 0.9187 0.1793 0.9011; H 0.8256 0.1262 0.8901; H 0.8208 0.1904 0.8091; H 0.9612 0.9709 0.8604; H 0.9084 0.0033 0.9215; H 0.0028 0.0524 0.9288; H 0.8562 0.9759 0.6963; H 0.9618 0.9376 0.7314; H 0.9077 0.9733 0.6283; H 0.2309 0.2797 0.9187; H 0.1660 0.2924 0.9724; H 0.1894 0.3737 0.9235; H 0.1585 0.2711 0.6767; H 0.2274 0.2717 0.7847; H 0.1802 0.3604 0.7327; H 0.9904 0.3852 0.9063; H 0.9151 0.3076 0.8808; H 0.0217 0.2931 0.9567; H 0.9345 0.2287 0.5797; H 0.9249 0.3321 0.5757; H 0.0214 0.2876 0.5848; H 0.8321 0.3288 0.6441; H 0.8319 0.3196 0.7434; H 0.8304 0.2346 0.6854; H 0.0107 0.0168 0.6117; H 0.8302 0.0505 0.7733; H 0.1388 0.9589 0.9683; H 0.2521 0.9477 0.0260; H 0.2056 0.9535 0.9152; H 0.2201 0.1900 0.0754; H 0.2564 0.0995 0.1289; H 0.1445 0.1172 0.0696; H 0.3318 0.0806 0.9306; H 0.3736 0.0934 0.0403; H 0.3275 0.1744 0.9721; H 0.3389 0.5448 0.3236; H 0.3545 0.6009 0.4139; H 0.4333 0.5313 0.4185; H 0.3947 0.7473 0.2782; H 0.3326 0.7258 0.3337; H 0.3165 0.6713 0.2421; H 0.6841 0.5482 0.2045; H 0.6702 0.6142 0.1219; H 0.5867 0.5471 0.1111; H 0.4843 0.6651 0.0748; H 0.5720 0.7291 0.0898; H 0.5091 0.7451 0.1456; H 0.6330 0.7314 0.3331; H 0.5618 0.7357 0.3816; H 0.5290 0.7719 0.2789; H 0.2766 0.4158 0.2183; H 0.3499 0.4135 0.3247; H 0.3335 0.3283 0.2628; H 0.5939 0.3800 0.4156; H 0.4914 0.3997 0.4119; H 0.5600 0.4780 0.4142; H 0.3187 0.3344 0.0647; H 0.3265 0.4274 0.0237; H 0.2669 0.4171 0.0831; H 0.6689 0.4803 0.3155; H 0.6675 0.4133 0.2383; H 0.6715 0.3780 0.3338; H 0.5773 0.4258 0.1026; H 0.4673 0.4281 0.0318; H 0.5150 0.3392 0.0821; H 0.4789 0.6674 0.4079; H 0.6497 0.6813 0.2364; H 0.2669 0.7488 0.1076; H 0.2234 0.7657 0.9982; H 0.3366 0.7587 0.0581; H 0.1672 0.5198 0.0157; H 0.1124 0.6092 0.9740; H 0.1613 0.5932 0.0839; H 0.3298 0.6415 0.9275; H 0.2174 0.6223 0.8785; H 0.2913 0.5445 0.9262"}, "gas": {"W(iPr-amd)(C5Me5)(C3H9NSi)": {"search": "The learned potential OrbMol-v2 relaxed 40 shaken starts, with any groups turned, and no other isomer tried. DFT relaxed the shape that it has in the crystal's start, and the potential's lowest. They ended within 0.3 kJ/mol.", "ligand_atoms_at_bonding_distance": "W has 5 C and 3 N", "dipole_D": 2.75, "structure_Å": "W -0.061 -0.015 0.240; Si 1.800 -2.073 -1.907; N 0.877 -1.028 -0.882; N 0.222 2.000 -0.448; N -1.594 0.873 -0.973; C 2.030 3.324 0.573; C 2.419 2.097 -1.585; C -3.645 -0.479 -1.093; C -2.019 -0.484 -3.002; C -0.903 2.692 -2.592; C 0.929 -2.473 2.076; C 2.039 0.371 2.987; C -2.237 -2.244 1.800; C -0.462 2.440 2.917; C -3.008 0.884 2.192; C 1.391 2.841 -0.724; C -2.630 0.351 -1.870; C 3.543 -2.249 -1.218; C 1.891 -1.349 -3.644; C 0.973 -3.763 -1.985; C -0.777 1.874 -1.335; C 0.155 -1.189 2.036; C 0.682 0.130 2.393; C -1.293 -1.078 1.840; C -0.470 0.995 2.525; C -1.637 0.281 2.196; H 1.321 3.909 1.174; H 2.905 3.955 0.352; H 2.367 2.461 1.164; H 2.770 1.202 -1.047; H 3.282 2.746 -1.806; H 1.983 1.764 -2.539; H -4.428 -0.849 -1.772; H -4.123 0.113 -0.301; H -3.143 -1.342 -0.634; H -2.805 -0.868 -3.671; H -1.471 -1.336 -2.570; H -1.309 0.103 -3.606; H -1.894 2.583 -3.047; H -0.148 2.383 -3.333; H -0.732 3.756 -2.373; H 1.982 -2.314 1.799; H 0.513 -3.214 1.377; H 0.911 -2.918 3.088; H 2.307 1.437 2.982; H 2.824 -0.170 2.439; H 2.072 0.029 4.039; H -2.366 -2.675 2.812; H -3.233 -1.955 1.438; H -1.866 -3.046 1.146; H -0.850 3.084 2.110; H -1.104 2.601 3.800; H 0.547 2.788 3.170; H -3.226 1.352 3.166; H -3.783 0.128 2.005; H -3.109 1.668 1.422; H 1.048 3.733 -1.282; H -3.170 1.211 -2.312; H 4.031 -1.265 -1.135; H 4.168 -2.885 -1.866; H 3.526 -2.702 -0.214; H 2.393 -0.369 -3.640; H 0.884 -1.215 -4.071; H 2.457 -2.015 -4.316; H 0.925 -4.224 -0.985; H 1.525 -4.449 -2.648; H -0.057 -3.678 -2.365"}}}, "run_times": ["r²SCAN single point on a molecule, to choose its spin, in VASP, 2 runs (67 atoms): 63 to 106 s each on 32 vCPUs (AMD EPYC, Intel Xeon).", "rev-vdW-DF2 relaxation of a crystal and its cell in VASP, 2 runs (536 atoms): 6,078 to 11,064 s each on 32 vCPUs (AMD EPYC, Intel Xeon).", "single points on a crystal, up to r²SCAN+rVV10, in VASP (536 atoms): 3,199 s on 32 vCPUs (AMD EPYC).", "single points on a crystal, up to PBE0, in VASP (536 atoms): 5,019 s on 32 vCPUs (Intel Xeon).", "rev-vdW-DF2 single point on a molecule in its crystal's shape, in VASP, 2 runs (67 atoms): 112 to 125 s each on 32 vCPUs (AMD EPYC).", "a search of a molecule's shapes, with the learned potential OrbMol-v2 (67 atoms): 315 s on 8 vCPUs (AMD EPYC).", "rev-vdW-DF2 relaxation of a molecule in VASP, 2 runs (67 atoms): 1,165 to 1,523 s each on 32 vCPUs (AMD EPYC, Intel Xeon).", "single points on a molecule, up to r²SCAN+rVV10, in VASP (67 atoms): 502 s on 32 vCPUs (AMD EPYC).", "single points on a molecule, up to PBE0, in VASP (67 atoms): 615 s on 32 vCPUs (AMD EPYC)."]}